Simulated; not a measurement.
{"formula": "SrIn2Ga2", "space_group": "I4/mmm", "property": "electric field gradients and quadrupole couplings", "method": {"name": "r²SCAN", "program": "dft", "known_error": "In our tests on 74 crystals, 83 quadrupole couplings of various elements lay typically 10% from the measured ones, and within 25% four times in five, though small ones can be far off."}, "notes": ["The gradients are for atoms at rest. Vzz is the tensor's principal value of largest size. A coupling is the size of eQVzz/h, for the isotope's tabulated quadrupole moment Q (Stone, IAEA, INDC(NDS)-0833, 2021).", "Spin–orbit coupling is left out, which can move the gradients at and beside In. In our tests it moved some heavy elements' by next to nothing, and Bi's in Bi₂Se₃ by over half."], "caution": "Some of these results are doubtful; see the notes after them.", "structure": {"cell": {"a": 4.718, "c": 11.45}, "sites": [["Sr", "2a", 0, 0, 0], ["In", "4e", 0, 0, 0.3774], ["Ga", "4d", 0, 0.5, 0.25]], "relaxed_in": "r²SCAN", "starting_structure": "a calculated one from the Alexandria database"}, "values": {"sites": {"Sr": {"Vzz_1e21_V_per_m2": 1.3, "asymmetry": 0.0, "isotope": "87Sr", "quadrupole_coupling_size_MHz": 9.62, "highest_NQR_line_MHz": 1.6}, "In": {"Vzz_1e21_V_per_m2": -2.85, "asymmetry": 0.0, "isotope": "115In", "quadrupole_coupling_size_MHz": 53.2, "highest_NQR_line_MHz": 8.87}, "Ga": {"Vzz_1e21_V_per_m2": -5.39, "asymmetry": 0.0, "Vzz_axis": "along c", "isotope": "69Ga", "quadrupole_coupling_size_MHz": 22.3, "highest_NQR_line_MHz": 11.1}}}, "ground_state": {"method": "r²SCAN", "program": "dft", "energy_above_hull_meV_per_atom": 57, "magnetic_order": "none"}, "notes_on_the_results": {"notes": ["By Löwdin's projections, Ga's p orbital along the axis of Vzz holds 0.79 electrons, and the two across it 0.62 each on average. These counts move charge from anions to cations, so they compare only between sites with like neighbours, and to about 0.03 electron. In our tests an imbalance of under 0.2 electron followed the gradient poorly.", "At Sr and In, a coarser mesh of k-points may change the gradient by up to a quarter, or by 0.04 × 10²¹ V/m² where it is small.", "The remaining notes are on the crystal's structure and ground state.", "Another structure of this formula, one built by analogy with a form of SrGa₂Al₂, in space group I4/mmm too but with its atoms arranged differently, lies 53 meV per atom below the crystal."]}, "run_times": {"this_property": ["r²SCAN single point with electric field gradients, 2 runs (5 atoms): 16 s (1,600 k-points) and 25 s (3,087 k-points) on 4 vCPUs (AMD EPYC).", "r²SCAN single point (5 atoms, 864 k-points): 14 s on 4 vCPUs (AMD EPYC).", "Together these used 3.7 vCPU-minutes."]}}